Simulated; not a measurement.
{"formula": "ZrP2Se6", "space_group": "R3", "property": "electronic permittivity and Born charges", "method": {"name": "HSE06 perturbation theory, with the ions held, on the structure from r²SCAN+rVV10", "program": "dft", "known_error": "In our tests of HSE06 on 19 crystals without moments, the electronic permittivity was typically 2% from the measured one, and at worst 35% too low."}, "notes": ["The indices and the reflectance, at normal incidence, hold well below the gap and above the vibrations, and the polarisability is by Clausius and Mossotti's relation. A single permittivity is a mean over directions, and the single index and the reflectance follow from the mean electronic permittivity. The principal indices are listed lowest first, and the birefringence is their spread.", "Tensors have x along a and y in the plane of a and b, and a Born tensor is that of the atom at its site's listed position, with a row for each direction of the field. An element's sites are numbered in the structure's order.", "The structure's stability wasn't tested in HSE06.", "The remaining notes are on the crystal's structure and ground state.", "The gap in r²SCAN+rVV10 is typically 20 to 30% too narrow, by our tests."], "values": {"electronic_permittivity": 6.94, "refractive_index": 2.63, "principal_refractive_indices": [2.283, 2.793, 2.793], "birefringence": 0.51, "reflectance_below_the_gap": 0.202, "electronic_polarisability_Å3_per_formula_unit": 38.8, "electronic_permittivity_tensor": [[7.8, 0, 0], [0, 7.8, 0], [0, 0, 5.21]], "born_charges_e": [{"site": "Zr", "mean": 4.1, "tensor": [[4.63, -0.03, 0], [0.03, 4.63, 0], [0, 0, 3.04]]}, {"site": "P1", "mean": 2.04, "tensor": [[2.83, 1.3, 0], [-1.3, 2.83, 0], [0, 0, 0.46]]}, {"site": "P2", "mean": 2.03, "tensor": [[2.9, -1.25, 0], [1.25, 2.9, 0], [0, 0, 0.29]]}, {"site": "Se1", "mean": -1.36, "tensor": [[-1.94, -0.82, 0.47], [-0.93, -1.56, 0.54], [0.18, 0.38, -0.58]]}, {"site": "Se2", "mean": -1.37, "tensor": [[-2.36, -0.61, -0.7], [-0.5, -1.06, -0.24], [-0.35, 0.04, -0.69]]}]}, "structure": {"cell": {"a": 6.484, "c": 20.136}, "sites": [["Zr", "3a", 0, 0, 0], ["P", "3a", 0, 0, 0.2771], ["P", "3a", 0, 0, 0.387], ["Se", "9b", 0.0028, 0.3598, 0.752], ["Se", "9b", 0.0066, 0.6397, 0.5794]], "relaxed_in": "r²SCAN+rVV10", "starting_structure": "a calculated one from the Alexandria database"}, "ground_state": {"method": "r²SCAN+rVV10", "program": "dft", "energy_above_hull_meV_per_atom": 0, "magnetic_order": "none"}, "run_times": {"this_property": ["HSE06 single point (9 atoms, 25 k-points): 13 s on 16 vCPUs (AMD EPYC).", "HSE06 DFPT permittivity and Born charges with their ground state (9 atoms, 25 k-points, further k-points of its own for the field's response): 1.9 min on 16 vCPUs (AMD EPYC).", "Together these used 33 vCPU-minutes."]}}